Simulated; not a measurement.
{"formula": "MgTaMoO6", "space_group": "P4_2nm", "property": "relaxed structure and formation energy", "method": {"name": "r²SCAN+U (U = 2.7 eV on Mo)", "program": "dft", "known_error": "On oxides and halides with a U in our tests, it missed measured formation enthalpies by 0.03 eV per atom and volumes by 1% on average. Its competing phases and elements may have used any of our builds. Put on one zero, their energies agreed within 0.13 meV per atom in nine of ten, but about one magnetic run in fifty ended in another state."}, "notes": ["A learned potential took the relaxation's first steps, and DFT finished it. No distortion of lower symmetry was looked for, except any that an order of spins or orbitals brings, so the crystal may be unstable against one.", "The values with spin–orbit coupling rest on a further run, with no atom moved and the spins started along c. All the others leave it out.", "The hull is built from a list of measured and predicted phases of these elements, in the same method. Most of those were relaxed by a learned potential and then loosely by DFT, which in a few left the potential's cell as it was.", "The energies of the metals with a U, and of O₂, F₂ and Cl₂, each have a shift that is fitted to measured formation enthalpies.", "A label such as O1 counts that element's sites, in the structure's order.", "The formation energy is relative to hcp Mg, bcc Ta, Mo's fitted energy and O₂'s fitted energy.", "Our list of phases has no other structure of this formula, so none was compared.", "The gap in r²SCAN+U may be too narrow, but a U on Mo or W can also open a gap in a crystal that is really a metal.", "r²SCAN+U can choose the wrong magnetic order, or give one to a crystal that really has none.", "A U can give moments to a compound with one d electron that really has none, as it does the metal SrVO₃, and VO₂, whose ions really pair."], "caution": "Some of these results are doubtful; see the notes after them.", "structure": {"cell": {"a": 4.656, "c": 9.31}, "sites": [["Mg", "2a", 0, 0, 0], ["Ta", "2a", 0, 0, 0.3402], ["Mo", "2a", 0, 0, 0.6684], ["O", "4c", 0.1922, 0.1922, 0.4992], ["O", "4c", 0.2029, 0.2029, 0.8272], ["O", "4c", 0.2103, 0.2103, 0.1762]], "relaxed_in": "r²SCAN+U (U = 2.7 eV on Mo)", "before_relaxation": {"source": "a calculated one from the Alexandria database", "space_group": "P4_2nm", "cell": {"a": 4.723, "c": 9.397}, "sites": [["Mg", "2a", 0, 0, 0], ["Ta", "2a", 0, 0, 0.3391], ["Mo", "2a", 0, 0, 0.6686], ["O", "4c", 0.1918, 0.1918, 0.4986], ["O", "4c", 0.2035, 0.2035, 0.8276], ["O", "4c", 0.2084, 0.2084, 0.1766]]}}, "values": {"formation_energy_eV_per_atom": -2.719, "energy_above_hull_meV_per_atom": 43, "band_gap_eV": 1.5, "gap_is_direct": false, "least_direct_gap_eV": 1.64, "density_g_per_cm3": 6.54, "volume_Å3_per_atom": 11.21, "magnetic_order": "ferromagnetic", "kind_of_order_is_decided_in_this_method": false, "net_moment_μB_per_formula_unit": 1.0, "formation_energy_with_spin_orbit_eV_per_atom": -2.717, "band_gap_with_spin_orbit_eV": 1.5, "dimensions_of_bonding": 3, "is_polar": true, "nearest_neighbours_Å": {"Mo–O": 1.91, "Ta–O": 1.95, "Mg–O": 2.03}, "neighbours": {"Mg": "6 O (2 at 2.03, 2 at 2.09 and 2 at 2.15 Å) [MgO₆ octahedron, angles 79 to 100°]", "Ta": "6 O (2 at 1.95, 2 at 1.96 and 2 at 2.06 Å) [TaO₆ octahedron, angles 81 to 97°]", "Mo": "6 O (2 at 1.91, 2 at 1.99 and 2 at 2.02 Å) [MoO₆ octahedron, angles 78 to 99°]", "O1": "1 Ta at 1.95 Å, 1 Mo at 2.02 Å and 1 Mg at 2.03 Å", "O2": "1 Ta at 1.96 Å, 1 Mo at 1.99 Å and 1 Mg at 2.09 Å", "O3": "1 Mo at 1.91 Å, 1 Ta at 2.06 Å and 1 Mg at 2.15 Å"}, "shortest_distances_of_other_pairs_Å": {"Ta–Mo": 3.06, "Mg–Mo": 3.09, "Mg–Ta": 3.17}, "lowest_mixture_of_other_formulas": [{"formula": "MgTa2O6", "space_group": "Pbcn", "share_of_atoms": 0.5, "formation_energy_eV_per_atom": -3.239, "structure_is_by_analogy": true}, {"formula": "MgMoO4", "space_group": "C2/m", "share_of_atoms": 0.333, "formation_energy_eV_per_atom": -2.399, "structure_is_from": "the Materials Project"}, {"formula": "MoO2", "space_group": "P4_2/mnm", "share_of_atoms": 0.167, "formation_energy_eV_per_atom": -2.052, "structure_is_from": "the Materials Project"}], "energy_above_that_mixture_meV_per_atom": 43}, "notes_on_the_results": {"notes": ["The lowest orders that were compared lie within 1 meV per magnetic atom of each other, so in this method the crystal would order only below about 10 K, if at all, unless other pairs of spins couple more strongly.", "Through its 6 O, Mg shares edges with 1 Ta and 1 Mo, and corners with 4 Ta and 4 Mo. Through its 6 O, Ta shares edges with 1 Mg and 1 Mo, and corners with 4 Mg and 4 Mo. Through its 6 O, Mo shares edges with 1 Mg and 1 Ta, and corners with 4 Mg and 4 Ta.", "The MgTa₂O₆ in the mixture lies 6 meV per atom below a measured form, which is in space group P4_2/mnm (COD 2002433).", "The magnetic order is undecided, since the lowest states are too close to rank with confidence.", "The gap depends on the order: in r²SCAN+U and on the same k-points, another state, with opposed spins and no net moment, has a gap that is 0.17 eV wider.", "Occupations of the d shells' natural orbitals, out of 1 for each spin, with U = 2.7 eV on Mo: Mo, majority 0.98, 0.40, 0.37, 0.35, 0.32 and minority 0.38, 0.37, 0.29, 0.27, 0.17.", "The electrons with a U may settle in several states, and this is the lowest that a search found in this cell.", "The band gap is indirect, from a point near k = (0.39, 0.39, 0.5) to a point near k = (0.29, 0, 0). Both edges of the gap belong to the majority spin. The least direct gap within one spin lies at a point near k = (0.31, 0, 0). Here k is in the reciprocal axes of the conventional cell."]}, "run_times": {"relaxation_and_ground_state": ["The learned potential PET-MAD, first guess at the structure, which DFT may not use (18 atoms): 12 s on 4 vCPUs (Intel Xeon).", "r²SCAN+U single point, 12 runs: from 13 s (18 atoms, 75 k-points, light settings) to 54 s (18 atoms, 192 k-points, spin-polarised) on 4 vCPUs (AMD EPYC), summing to 6.0 min.", "r²SCAN+U single point, 5 runs (spin-polarised): from 15 s (36 atoms, 32 k-points, light settings) to 41 s (36 atoms, 98 k-points) on 16 vCPUs (AMD EPYC), summing to 2.1 min.", "r²SCAN+U search for the lowest filling of the orbitals, 2 runs (18 atoms, 18 k-points, spin-polarised, light settings): 13 to 96 s each on 4 vCPUs (AMD EPYC).", "r²SCAN+U relaxation (18 atoms, 75 k-points, spin-polarised, 7 steps): 20 s on 16 vCPUs (AMD EPYC).", "r²SCAN+U single point with band energies, 3 runs (18 atoms, 196 k-points, spin-polarised): from 14 s (bands at 7 k-points) to 25 s (bands at 60 k-points) on 16 vCPUs (AMD EPYC), summing to 57 s.", "r²SCAN+U single point with band energies (18 atoms, 36 k-points, bands at 17 k-points, spin-polarised): 25 s on 4 vCPUs (AMD EPYC).", "r²SCAN+U+SOC single point with band energies (18 atoms, 36 k-points, bands at 17 k-points): 38 s on 16 vCPUs (AMD EPYC).", "Together these used 98 vCPU-minutes."]}}